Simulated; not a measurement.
{"formula": "CaBiCoO5", "space_group": "P2_1/c", "property": "band gap", "method": {"name": "HSE06, without phonons or spin–orbit coupling, but for the values that name the coupling", "program": "dft", "known_error": "In our tests on 44 magnetic insulators of 3d metals, HSE06 missed the measured gap, mostly an edge of absorption, by 0.7 eV on average, and was usually too wide."}, "notes": ["HSE06's band edges were sought on its k-mesh, at points where the ground state's bands lie at or near their edges, and where its own levels pointed to a narrower gap. So a place that symmetry doesn't fix is usually taken from those bands, and is only rough.", "Excitations within a partly filled d shell can absorb light far below this gap.", "That is with the moments along c, and is only an estimate, since a magnet's band edges may be other states in the two methods.", "Coordinates of k are in the reciprocal axes of the conventional cell.", "The remaining notes are on the crystal's structure and ground state.", "r²SCAN+U can choose the wrong magnetic order, or give one to a crystal that really has none."], "structure": {"cell": {"a": 5.816, "b": 10.404, "c": 8.397, "beta": 106.98}, "sites": [["Ca", "4e", 0.0304, 0.0987, 0.1808], ["Bi", "4e", 0.4901, 0.1017, 0.8465], ["Co", "4e", 0.3847, 0.6176, 0.0561], ["O", "4e", 0.2197, 0.7219, 0.5252], ["O", "4e", 0.2412, 0.5249, 0.1897], ["O", "4e", 0.2826, 0.044, 0.0129], ["O", "4e", 0.3434, 0.556, 0.845], ["O", "4e", 0.3393, 0.2173, 0.3257]], "relaxed_in": "r²SCAN+U (U = 2.3 eV on Co)", "starting_structure": "a calculated one from the Materials Project"}, "values": {"band_gap_eV": 2.53, "gap_type": "indirect", "valence_top_at": "near k = (0.11, 0.17, −0.44)", "conduction_bottom_at": "Γ", "least_direct_gap_eV": 2.59, "least_direct_gap_at": "Γ", "band_gap_with_spin_orbit_eV": 2.55, "sizes_of_the_largest_moments_within_atomic_spheres_μB": {"Co": 2.93, "O": 0.23}}, "ground_state": {"method": "r²SCAN+U", "program": "dft", "energy_above_hull_meV_per_atom": 113, "band_gap_eV": 1.47, "band_gap_with_spin_orbit_eV": 1.5, "magnetic_order": "antiferromagnetic", "kind_of_order_is_decided_in_this_method": false}, "notes_on_the_results": {"notes": ["The gap with spin–orbit coupling is HSE06's, plus the 0.02 eV that the coupling adds to the gap in r²SCAN+U on this structure."]}, "run_times": {"this_property": ["HSE06 single point with band energies (32 atoms, 20 k-points, bands at 8 k-points, spin-polarised): 2.8 min on 16 vCPUs (AMD EPYC)."]}}